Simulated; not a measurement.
{"formula": "ZrCl2", "space_group": "R3m", "property": "the cohesive energy", "method": {"name": "diffusion Monte Carlo on cohesion, starting from the crystal as relaxed in r²SCAN+rVV10", "program": "QMCPACK 4.4.0; Quantum ESPRESSO 7.5", "as_run": ["QMCPACK calculated the energy by diffusion Monte Carlo, with the nodes of LDA's orbitals, for the structure that r²SCAN+rVV10 relaxed, and moved no atom."], "by_quantity": ["cohesive energy: diffusion Monte Carlo"], "in_general": "Fixed-node diffusion Monte Carlo on LDA's orbitals with ccECP pseudopotentials, extrapolated from two supercells and two time steps, without vibrations or spin–orbit coupling. In our tests this set-up missed twelve simple crystals' measurements without zero-point energy (Goldzak et al., 2022) by 0.05 eV per atom on average and 0.12 at most. r²SCAN's average was 0.06. This set-up missed some compounds of Ti or later groups' metals by up to 0.8. Quantum ESPRESSO gives the crystal's orbitals and size corrections, and QMCPACK its energy. The free atoms are QMCPACK's on PySCF's orbitals, or PySCF's alone for H, Li, Be, Na and Mg. Our own scripts extrapolate the energies.", "caveats": ["Spin–orbit coupling, which is left out, lowers the free atoms by about 0.06 eV per atom, by measured or calculated levels, so the cohesive energy of ZrCl₂ is too high by up to about that much, here and in a functional alike.", "The error is that of the walks' statistics and of the extrapolation from two supercells to an endless crystal, with an allowance for the fixed nodes and the pseudopotentials. That allowance, 0.06 eV per atom, mostly cancels between two forms of one formula. But a run scatters by about 0.02, or about its statistical error where that is larger, and such scatter doesn't cancel."]}, "notes": ["QMCPACK calculated the energy by diffusion Monte Carlo, with the nodes of LDA's orbitals, for the structure that r²SCAN+rVV10 relaxed, and moved no atom.", "The error is that of the walks' statistics and of the extrapolation from two supercells to an endless crystal, with an allowance for the fixed nodes and the pseudopotentials. That allowance, 0.06 eV per atom, mostly cancels between two forms of one formula. But a run scatters by about 0.02, or about its statistical error where that is larger, and such scatter doesn't cancel. The statistical error is a chosen aim, which longer walks would lower."], "values": {"cohesive_energy_by_diffusion_Monte_Carlo_in_eV_per_atom": 4.83, "correction_by_diffusion_Monte_Carlo_to_the_cohesive_energy_in_eV_per_atom": -0.08}, "structure": {"cell": {"a": 3.389, "c": 19.378}, "sites": [["Zr", "3a", 0, 0, 0], ["Cl", "3a", 0, 0, 0.245], ["Cl", "3a", 0, 0, 0.4217]], "relaxed_in": "r²SCAN+rVV10", "starting_structure": "a measured one from the Crystallography Open Database"}, "notes_on_the_results": {"notes": ["Cohesive energy by diffusion Monte Carlo: 4.83 ± 0.08 eV per atom, from free atoms with the same pseudopotentials, without zero-point motion.", "r²SCAN+rVV10 itself gives 4.91 eV per atom, so the correction by diffusion Monte Carlo is −0.08 ± 0.08.", "The walks were in supercells of 9 and 33 atoms at a time step of 0.025 Ha⁻¹, and in the smaller at 0.05 too. Their cohesive energies were first corrected in LDA, by −0.036 and −0.002 eV per atom for their k-points, and by −0.768 and −0.209 for their size, after Kwee, Zhang and Krakauer (2008). The extrapolation to an endless crystal then changes the larger's by +0.003, and that to no time step by +0.023. The walks' statistics alone give an error of 0.042. Spin–orbit coupling, which is left out, lowers the free atoms by about 0.06 eV per atom, by measured or calculated levels, so the cohesive energy of ZrCl₂ is too high by up to about that much, here and in a functional alike."], "on_the_method": {"uncertainty_of_the_calculation": {"cohesive energy": "0.08 eV per atom"}}}, "run_times": {"this_calculation": ["Quantum ESPRESSO, LDA ground states without and with the KZK finite-size correction (3 atoms, 256 k-points, 230 Ry cutoff): 86 s on 16 vCPUs (AMD EPYC)."]}}